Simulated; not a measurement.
{"formula": "C7H12N2O3", "space_group": "P-1", "property": "orbital make-up of the electronic states", "method": {"name": "r²SCAN+rVV10, with Löwdin's projections of the states", "program": "our DFT code", "known_error": "In our tests on 61 crystals, our DFT code and VASP agreed within 0.05 eV on a centre and 1 point on a share nine times in ten, but another choice of orbitals often changes a share by 10 to 60% of itself, and typically moves a centre by 0.1 eV, or by 0.3 for an early metal's d and 0.7 for a metal's p."}, "notes": ["Our DFT code projects the states on free atoms' orbitals, made orthogonal by Löwdin's method, and our own script averages over energy, so counts and shares are approximate.", "A shell's centre is the mean energy of the middle 80% of its filled states, over all its element's atoms, and its marks are the means around their 10% and 90% points. Its count includes its share of the bonds, so a formally empty shell has one too.", "Energies are from the valence-band top, and states are counted down to −12 eV. A shell may have gaps between its marks, so its centre is a mean and needn't be a level. Weight in a distant band can pull a mark far out, and the centre too.", "The shares of the highest filled and the lowest empty state are means over any states that are degenerate with them. Those within 0.3 eV can differ, since a flatter band nearby can outweigh that state.", "The rest of the states lies in shells that aren't named, such as most elements' outer s, or in no orbital, as between the atoms.", "The remaining notes are on the crystal's structure and ground state.", "In a crystal of molecules, the gap in r²SCAN+rVV10 was typically 35 to 45% narrower than by G₀W₀ in our tests."], "caution": "Some of these results are doubtful; see the notes after them.", "structure": {"cell": {"a": 7.291, "b": 7.511, "c": 7.874, "alpha": 89.56, "beta": 100.15, "gamma": 110.52}, "sites": [["C", "2i", 0.0779, 0.2235, 0.3628], ["C", "2i", 0.0831, 0.8016, 0.177], ["C", "2i", 0.2771, 0.696, 0.932], ["C", "2i", 0.2972, 0.8159, 0.2323], ["C", "2i", 0.3467, 0.5826, 0.6647], ["C", "2i", 0.4079, 0.2692, 0.0617], ["C", "2i", 0.4218, 0.2006, 0.9066], ["H", "2i", -0.0107, 0.6596, 0.1213], ["H", "2i", 0.0287, 0.8287, 0.2908], ["H", "2i", 0.0694, 0.9057, 0.0826], ["H", "2i", 0.1643, 0.0501, 0.5129], ["H", "2i", 0.1198, 0.6658, 0.881], ["H", "2i", 0.208, 0.5998, 0.6052], ["H", "2i", 0.2852, 0.2829, 0.1136], ["H", "2i", 0.3095, 0.1306, 0.7956], ["H", "2i", 0.3071, 0.7117, 0.3273], ["H", "2i", 0.3283, 0.4325, 0.6674], ["H", "2i", 0.3917, 0.9581, 0.2878], ["H", "2i", 0.4655, 0.655, 0.5947], ["O", "2i", 0.1003, 0.873, 0.6235], ["O", "2i", 0.1307, 0.3657, 0.2748], ["O", "2i", 0.225, 0.1685, 0.45], ["N", "2i", 0.3807, 0.775, 0.0869], ["N", "2i", 0.4031, 0.6685, 0.8403]], "relaxed_in": "r²SCAN+rVV10", "starting_structure": "a measured one from the Crystallography Open Database"}, "values": {"filled_shells": {"C 2p": {"electrons_per_atom": 2.7, "centre_eV": -5.35, "lower_mark_eV": -9.2, "upper_mark_eV": -1.9}, "H 1s": {"electrons_per_atom": 0.7, "centre_eV": -5.96, "lower_mark_eV": -10.3, "upper_mark_eV": -3.3}, "O 2p": {"electrons_per_atom": 4.8, "centre_eV": -3.0, "lower_mark_eV": -7.6, "upper_mark_eV": -0.5}, "N 2p": {"electrons_per_atom": 3.1, "centre_eV": -6.26, "lower_mark_eV": -10.9, "upper_mark_eV": -1.9}}, "shares_within_0.3_eV_of_the_valence_band_top_percent": {"O 2p": 96, "C 2p": 2, "the rest": 1}, "shares_within_0.3_eV_of_the_conduction_band_bottom_percent": {"C 2p": 53, "N 2p": 34, "H 1s": 6, "the rest": 7}, "shares_of_the_highest_filled_state_percent": {"O 2p": 95, "C 2p": 3, "the rest": 1}, "shares_of_the_lowest_empty_state_percent": {"C 2p": 52, "N 2p": 32, "H 1s": 9, "the rest": 8}}, "ground_state": {"method": "r²SCAN+rVV10", "program": "our DFT code", "energy_above_hull_meV_per_atom": 149, "magnetic_order": "none"}, "notes_on_the_results": {"notes": ["What a shell has below the lowest energy that is counted, as in the 2s bands of N, O and F, is left out, so its count can be short. That limit may run through a band here, so the marks and centres of H 1s and N 2p may depend on it.", "The remaining notes are on the crystal's structure and ground state.", "Its volume ends 7% smaller than in the measured structure from which it began. The calculation leaves out thermal and zero-point expansion."]}, "run_times": {"this_property": ["Our DFT code, r²SCAN+rVV10 single point with density of states (48 atoms, 4×4×4 k-mesh, 504-point k-mesh for the density of states): 3.5 min on 16 vCPUs (Intel Xeon)."]}}